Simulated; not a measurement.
{"material": "amorphous GeO₂", "defect": "interstitial N", "method": "These results are calculated by density functional theory, in the hybrid HSE06 unless a key names another functional. The film is modelled by 6 periodic cells, with no surface, which were chosen from 11 for a low energy and a wide gap. First the learned potential PET-MAD-S 1.6 quenched them from the melt at about 60 K/ps, with springs to keep hot anions from pairing. r²SCAN then aged each by keeping whichever of over 100 local disturbances lowered it, and r²SCAN+rVV10 relaxed it to zero stress. Plain r²SCAN then relaxed its atoms once more. Each site is a random hollow of a cell. The film only relaxes about the defect, and isn't melted or annealed with it, so an impurity that was there during growth may be bonded otherwise. The search can move the defect by a bond or more, and to another place at each charge. Our plane-wave PAW DFT code relaxed each charge at fixed volume and spin, first in r²SCAN (500 eV) from distorted starts and from the neighbouring charges' structures, and then in HSE06 (450 eV) from the best of those, at the k-point (¼, ¼, ¼), with Γ too for the band edges. Spin–orbit coupling and zero-point motion are left out. Charged cells have Kumagai and Oba's correction, and vertical levels that of Gake et al., both in our own code, with the film's dielectric constants from perturbation theory in r²SCAN, at Γ in one to three of its cells.", "known_error": "In our tests, mostly on vacancies, H and main-group guests in oxides and nitrides, a site's thermodynamic level in HSE06 moved by 0.05 eV in VASP at the same structures (root mean square), by 0.2 in a cell four times as large, and by 0.2 with 60% more starts, which moved a mean of six sites by 0.1. Most hardly moved, and a few by 1 eV or more. Those starts moved HSE06's vertical levels by 0.4 eV, and formation energies in both HSE06 and r²SCAN by 0.2, apart from two sites in Si₃N₄. Where we compared them, HSE06's gaps of such cells lay from about 1.5 eV under measured ones (SiO₂ and AlN) to about 1 over (Nb₂O₅), so whether a level near an edge is in a real film's gap isn't settled.", "check_against_measurements": "In HSE06, eleven vertical levels in amorphous oxides were 0.9 eV from measured absorption, photoemission and detrapping energies (root mean square), which misses our bar of 0.6, though an absorption also has the attraction that these leave out. The error in a change was 1.2 eV, against 2.1 for predicting none. HSE06's thermodynamic levels in two silicate glasses failed against redox potentials in melts: under 80% of pairs were in order, and changes were worse than predicting none. A melt compensates each charge and these cells don't, and the errors follow the defect's charge, by about 1 eV for each unit.", "definitions": "A level is the Fermi level at which two relaxed charges are equal in energy, whatever barrier lies between them. A vertical level keeps the atoms of its first charge, and has no attraction between electron and hole. Each method's edges are its own highest filled and lowest empty levels of the same cell with nothing added. They can be tail states, and they and the film's own traps can lie on the miscoordinated atoms that a fast quench leaves. U is the level at which a charge gains an electron less that at which it loses one. It is given only at sites where every carrier is on or beside the defect, so its mean needn't be the difference of the mean levels. A carrier counts as spread if under about half of it lies in a sphere of 15 atoms' volume. So small a cell can't hold a shallow, hydrogen-like state. A state with no unpaired electron is spin-restricted. Each method has its own state of each charge, which is the lowest that it found, except that one with a spread carrier has to be 0.7 eV lower to count, and one with a carrier trapped elsewhere 0.5 eV. Charges that weren't tried can be lower, as the film itself can trap further carriers. A bond is any contact within 0.45 Å of the covalent radii's sum that no third atom bridges at over 80°. Formation energies have the Fermi level at the method's own valence edge, and exchange atoms with N₂ molecules. They leave out what the glass itself gained, where undoing the defect shows a gain.", "charges_tried": ["+1", "0", "−1", "−2"], "charges_left_out_as_too_large_for_the_cell": ["−3"], "sites": 6, "levels": [{"charges": "+1/0", "above_valence_edge_in_hse06_ev": {"mean": 2.39, "standard_deviation": 0.26, "sites": 6}, "below_conduction_edge_in_hse06_ev": {"mean": 2.84, "standard_deviation": 0.27, "sites": 6}, "above_valence_edge_by_site_in_hse06_ev": [2.29, 2.49, 2.51, 2.05, 2.78, 2.2], "above_valence_edge_in_r2scan_ev": {"mean": 1.49, "standard_deviation": 0.32, "sites": 6}}, {"charges": "0/−1", "above_valence_edge_in_hse06_ev": {"mean": 3.88, "standard_deviation": 0.36, "sites": 6}, "below_conduction_edge_in_hse06_ev": {"mean": 1.35, "standard_deviation": 0.32, "sites": 6}, "above_valence_edge_by_site_in_hse06_ev": [3.84, 4.57, 3.54, 3.76, 3.69, 3.86], "above_valence_edge_in_r2scan_ev": {"mean": 2.93, "standard_deviation": 0.32, "sites": 6}}, {"charges": "−1/−2", "above_valence_edge_in_hse06_ev": {"mean": 5.45, "standard_deviation": 0.34, "sites": 6}, "below_conduction_edge_in_hse06_ev": {"mean": -0.22, "standard_deviation": 0.39, "sites": 6}, "above_valence_edge_by_site_in_hse06_ev": [5.41, 5.16, 5.34, 6.05, 5.14, 5.59], "above_valence_edge_in_r2scan_ev": {"mean": 4.23, "standard_deviation": 0.36, "sites": 6}, "notes_on_hse06": ["At 4 of the 6 sites it lies above the conduction edge, so charge −2 is at best metastable."]}], "vertical_levels": [{"from_charge": "+1", "to_charge": "0", "above_valence_edge_in_hse06_ev": {"mean": 4.06, "standard_deviation": 0.37, "sites": 6}, "below_conduction_edge_in_hse06_ev": {"mean": 1.16, "standard_deviation": 0.38, "sites": 6}, "above_valence_edge_by_site_in_hse06_ev": [4.0, 4.05, 4.51, 3.63, 4.47, 3.73]}, {"from_charge": "0", "to_charge": "+1", "above_valence_edge_in_hse06_ev": {"mean": 0.48, "standard_deviation": 0.3, "sites": 6}, "below_conduction_edge_in_hse06_ev": {"mean": 4.74, "standard_deviation": 0.32, "sites": 6}, "above_valence_edge_by_site_in_hse06_ev": [0.11, 0.98, 0.31, 0.39, 0.62, 0.46]}, {"from_charge": "0", "to_charge": "−1", "above_valence_edge_in_hse06_ev": {"mean": 5.92, "standard_deviation": 0.32, "sites": 5}, "below_conduction_edge_in_hse06_ev": {"mean": -0.71, "standard_deviation": 0.36, "sites": 5}, "above_valence_edge_by_site_in_hse06_ev": [5.79, null, 5.55, 6.25, 6.26, 5.74], "notes_on_hse06": ["At 5 of the 6 sites it lies within the conduction band.", "At 1 of the 6 sites there is no value, as a carrier lay away from the defect, the orbital nearest the gap wasn't the defect's, the changed state wasn't found on it, or a calculation failed. The mean leaves such sites out."]}, {"from_charge": "−1", "to_charge": "0", "above_valence_edge_in_hse06_ev": {"mean": 1.65, "standard_deviation": 0.42, "sites": 6}, "below_conduction_edge_in_hse06_ev": {"mean": 3.57, "standard_deviation": 0.42, "sites": 6}, "above_valence_edge_by_site_in_hse06_ev": [1.54, 1.96, 1.77, 0.99, 1.46, 2.18]}, {"from_charge": "−2", "to_charge": "−1", "above_valence_edge_in_hse06_ev": {"mean": 2.06, "standard_deviation": 0.18, "sites": 6}, "below_conduction_edge_in_hse06_ev": {"mean": 3.16, "standard_deviation": 0.26, "sites": 6}, "above_valence_edge_by_site_in_hse06_ev": [1.85, 1.98, 2.17, 2.11, 2.34, 1.93]}], "u_by_charge_in_hse06_ev": {"0": {"mean": 1.49, "standard_deviation": 0.44, "sites": 6}, "−1": {"mean": 1.57, "standard_deviation": 0.56, "sites": 6}}, "states_in_hse06": [{"charge": "+1", "sites_by_where_its_carriers_lie": {"on or beside the defect": 6}, "sites_where_it_is_the_lowest_of_the_charges_tried_somewhere_in_the_gap": 6, "sites_by_unpaired_electrons": {"0": 5, "2": 1}, "sites_by_element_with_most_spin": {"N": 1}, "sites_with_a_new_bond_between_anions": {"N–O": 6}, "spin_on_the_added_N_where_the_state_has_unpaired_electrons": {"mean": 1.24, "sites": 1}, "bonds_of_the_added_N": {"Ge": {"mean_number": 1.7, "mean_length_angstrom": 2.06}, "O": {"mean_number": 1.0, "mean_length_angstrom": 1.17}}, "formation_energy_in_hse06_ev": {"mean": 1.05, "standard_deviation": 0.25, "sites": 6}, "formation_energy_in_r2scan_ev": {"mean": 1.82, "standard_deviation": 0.28, "sites": 6}}, {"charge": "0", "sites_by_where_its_carriers_lie": {"on or beside the defect": 6}, "sites_where_it_is_the_lowest_of_the_charges_tried_somewhere_in_the_gap": 6, "sites_by_unpaired_electrons": {"1": 6}, "sites_by_element_with_most_spin": {"O": 4, "N": 2}, "sites_with_a_new_bond_between_anions": {"N–O": 6}, "spin_on_the_added_N_where_the_state_has_unpaired_electrons": {"mean": 0.43, "standard_deviation": 0.05, "sites": 6}, "bonds_of_the_added_N": {"Ge": {"mean_number": 2.0, "mean_length_angstrom": 1.89}, "O": {"mean_number": 1.0, "mean_length_angstrom": 1.27}}, "formation_energy_in_hse06_ev": {"mean": 3.44, "standard_deviation": 0.18, "sites": 6}, "formation_energy_in_r2scan_ev": {"mean": 3.31, "standard_deviation": 0.16, "sites": 6}}, {"charge": "−1", "sites_by_where_its_carriers_lie": {"on or beside the defect": 6}, "sites_where_it_is_the_lowest_of_the_charges_tried_somewhere_in_the_gap": 6, "sites_by_unpaired_electrons": {"0": 6}, "sites_with_a_new_bond_between_anions": {"N–O": 6}, "bonds_of_the_added_N": {"Ge": {"mean_number": 2.0, "mean_length_angstrom": 1.84}, "O": {"mean_number": 1.0, "mean_length_angstrom": 1.42}}, "formation_energy_in_hse06_ev": {"mean": 7.32, "standard_deviation": 0.27, "sites": 6}, "formation_energy_in_r2scan_ev": {"mean": 6.24, "standard_deviation": 0.26, "sites": 6}}, {"charge": "−2", "sites_by_where_its_carriers_lie": {"on or beside the defect": 6}, "sites_where_it_is_the_lowest_of_the_charges_tried_somewhere_in_the_gap": 2, "sites_by_unpaired_electrons": {"1": 6}, "sites_by_element_with_most_spin": {"N": 6}, "spin_on_the_added_N_where_the_state_has_unpaired_electrons": {"mean": 0.87, "standard_deviation": 0.06, "sites": 6}, "bonds_of_the_added_N": {"Ge": {"mean_number": 2.2, "mean_length_angstrom": 1.88}}, "formation_energy_in_hse06_ev": {"mean": 12.76, "standard_deviation": 0.32, "sites": 6}, "formation_energy_in_r2scan_ev": {"mean": 10.47, "standard_deviation": 0.34, "sites": 6}}], "film": {"cells": 6, "atoms_in_a_cell": {"Ge": 36, "O": 72}, "atoms_of_all_its_cells_by_number_of_bonds_in_r2scan": {"Ge": {"4": 215, "5": 1}, "O": {"2": 431, "3": 1}}, "density_in_r2scan_rvv10_g_per_cm3": 3.62, "static_dielectric_constant_in_r2scan": 5.36, "electronic_dielectric_constant_in_r2scan": 2.6, "gap_in_hse06_ev": 5.22, "gap_in_r2scan_ev": 3.94, "cells_found_to_trap_one_hole_stably_with_nothing_added_in_hse06": "6 of 6", "level_of_that_hole_above_valence_edge_in_hse06_ev": {"mean": 0.5, "standard_deviation": 0.11, "sites": 6}, "cells_found_to_trap_one_electron_stably_with_nothing_added_in_hse06": "1 of 6"}, "run_times": ["a batch of r²SCAN relaxations in our DFT code, 182 runs (108 to 109 atoms): 17 to 2,724 s each on 16 vCPUs (AMD EPYC, Intel Xeon).", "a batch of r²SCAN single points in our DFT code, 6 runs (108 atoms): 11 to 20 s each on 16 vCPUs (AMD EPYC).", "a batch of HSE06 relaxations in our DFT code, 44 runs (2 to 109 atoms): 13 to 1,138 s each on 16 vCPUs (AMD EPYC).", "a batch of HSE06 single points in our DFT code, 12 runs (108 to 109 atoms): 38 to 1,559 s each on 16 vCPUs (AMD EPYC)."]}